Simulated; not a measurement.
{"formula": "Ca3V5O12", "space_group": "C2/c", "property": "refractive index and optical absorption", "method": {"name": "r²SCAN+U by independent particles, moved to HSE06's gap, without excitons, local fields, phonons or spin–orbit coupling", "program": "dft", "known_error": "We have no test on magnets, and in our tests on 54 other crystals with direct gaps over 1.2 eV, it missed the refractive index measured below the gap by 3% on average."}, "notes": ["HSE06 can hold up moments and open a false gap in a compound that is really a metal, as many with one d electron or a mixed valence are.", "The onsets share the error of HSE06's gap. In our tests on seven magnetic oxides of Ti or V, HSE06's gap was 0.9 to 2.2 eV wider than the measured one.", "The remaining notes are on the crystal's structure and ground state.", "The crystal's structure is within 0.1 Å of space group R-3c.", "In our tests on oxides, the gap in r²SCAN with a U missed measured ones by 0.5 eV on average, and was about as often too wide as too narrow.", "r²SCAN+U can choose the wrong magnetic order, or give one to a crystal that really has none.", "With a U, an order of the d orbitals can distort a crystal far more than it really does."], "caution": "Some of these results are doubtful; see the notes after them.", "structure": {"cell": {"a": 12.415, "b": 17.54, "c": 10.746, "beta": 125.07}, "sites": [["Ca", "4e", 0, 0.125, 0.25], ["Ca", "4e", 0, 0.625, 0.25], ["Ca", "8f", 0.0629, 0.1877, 0.625], ["Ca", "8f", 0.1873, 0.4377, 0.3747], ["V", "4a", 0, 0, 0], ["V", "4b", 0, 0.5, 0], ["V", "4c", 0.25, 0.25, 0], ["V", "4d", 0.25, 0.25, 0.5], ["V", "8f", 0.0639, 0.3132, 0.1251], ["V", "8f", 0.1876, 0.0622, 0.8765], ["V", "8f", 0.2496, 0.126, 0.2507], ["O", "8f", 0.0088, 0.4092, 0.1197], ["O", "8f", 0.0606, 0.244, 0.4197], ["O", "8f", 0.0831, 0.1036, 0.1015], ["O", "8f", 0.0899, 0.2903, 0.9814], ["O", "8f", 0.1103, 0.0104, 0.4181], ["O", "8f", 0.1319, 0.4492, 0.6959], ["O", "8f", 0.1368, 0.0578, 0.6827], ["O", "8f", 0.1428, 0.159, 0.8816], ["O", "8f", 0.1442, 0.457, 0.9788], ["O", "8f", 0.1793, 0.3007, 0.7952], ["O", "8f", 0.2101, 0.3113, 0.3134], ["O", "8f", 0.2305, 0.149, 0.4008]], "relaxed_in": "r²SCAN+U (U = 1 eV on V)", "starting_structure": "a calculated one from the Alexandria database"}, "values": {"refractive_index_at_long_wavelengths": 2.23, "electronic_permittivity": 4.96, "refractive_index_at_589_nm": 2.66, "refractive_index_at_589_nm_by_polarisation": {"at 22° from c": 2.54, "along b": 2.64, "at 57° from a": 2.8}, "birefringence_at_long_wavelengths": 0.063, "birefringence_at_589_nm": 0.252, "abbe_number": null, "onset_of_direct_absorption_at_1_per_μm_eV": 2.14, "onset_above_band_gap_eV": 0.03, "onset_of_direct_absorption_at_10_per_μm_eV": 2.34, "direct_absorption_at_589_nm_per_μm": 0, "efficiency_of_an_ideal_solar_cell_0.5_μm_thick_by_direct_absorption_percent": 19.8}, "ground_state": {"method": "r²SCAN+U", "program": "dft", "energy_above_hull_meV_per_atom": 0, "magnetic_order": "ferromagnetic"}, "notes_on_the_results": {"notes": ["Every transition is moved up by 1.60 eV, which makes the least direct gap 2.11 eV, as in HSE06. That is also its band gap.", "The transition across r²SCAN+U's least direct gap, at Γ, is forbidden or nearly so: its Kane energy 2|p|²/m is under 0.01 eV. No transition at that point up to 3.0 eV higher has a mean Kane energy of 1 eV.", "The polarisations' onsets lie close together: their spread, from where one reaches 1 per μm to where all do, is 0.01 eV.", "Up to 9 eV, the mean ε₂, smoothed by 0.1 eV, has 5 peaks, of which the lowest in energy and the most prominent are 2.9 at 2.5 eV, 3.1 at 3.1 eV, 2.7 at 3.7 eV and 6.0 at 8.4 eV.", "The mean index rises by 0.0134 from 656 to 486 nm, for an Abbe number of 124.8, which doesn't count, since the crystal absorbs at or near those wavelengths.", "Sunlight (AM1.5G) offers 12.3 mA/cm² above the band gap of 2.11 eV, of which a film 500 nm thick on a mirror, with no reflection at its front, absorbs 11.9. With only the radiative loss of a perfect absorber with that gap, a film's efficiency would be 19.8%. That is as uncertain as the absorption near the edge.", "The shift exceeds the gap that it corrects, so the strength of the absorption near the edge is uncertain. Where that absorption is strong, the index is uncertain too, even at long wavelengths. In a magnet one shift for all transitions is crude, and those within an ion's own shell, which colour many such crystals, are missing.", "The remaining notes are on the crystal's structure and ground state.", "The crystal's relaxation began in space group Ia-3d with 80 atoms in the primitive cell, and didn't keep that symmetry."]}, "run_times": {"this_property": ["HSE06 single point with band energies (80 atoms, 4 k-points, bands at 3 k-points, spin-polarised): 4.1 min on 32 vCPUs (Intel Xeon).", "r²SCAN+U single point with independent-particle optics (80 atoms, 45 k-points, 723 bands, k·p interpolation between the k-points, spin-polarised): 7.7 min on 16 vCPUs (AMD EPYC).", "r²SCAN+U single point with independent-particle optics (80 atoms, 45 k-points, 1 k-point for the optics, 258 empty bands, spin-polarised): 16 min on 16 vCPUs (AMD EPYC).", "Together these used 8.6 vCPU-hours."]}}